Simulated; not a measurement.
{"formula": "ScGa6", "space_group": "P4/nbm", "property": "electric field gradients and quadrupole couplings", "method": {"name": "r²SCAN", "program": "dft", "known_error": "In our tests on 74 crystals, 83 quadrupole couplings of various elements lay typically 10% from the measured ones, and within 25% four times in five, though small ones can be far off."}, "notes": ["The gradients are for atoms at rest. Vzz is the tensor's principal value of largest size. A coupling is the size of eQVzz/h, for the isotope's tabulated quadrupole moment Q (Stone, IAEA, INDC(NDS)-0833, 2021). A site's number counts its element's sites in the structure's order."], "caution": "Some of these results are doubtful; see the notes after them.", "structure": {"origin_choice": 2, "cell": {"a": 5.846, "c": 7.356}, "sites": [["Sc", "2c", 0.75, 0.25, 0], ["Ga", "4g", 0.25, 0.25, 0.1614], ["Ga", "8m", 0.0768, 0.9232, 0.351]], "relaxed_in": "r²SCAN", "starting_structure": "a guess, made by putting other elements into another crystal's structure, and relaxing or resizing it with learned potentials"}, "values": {"sites": {"Sc": {"Vzz_1e21_V_per_m2": -1.79, "asymmetry": 0.0, "isotope": "45Sc", "quadrupole_coupling_size_MHz": 9.5, "highest_NQR_line_MHz": 2.04}, "Ga1": {"Vzz_1e21_V_per_m2": -2.16, "asymmetry": 0.0, "Vzz_axis": "along c (towards a neighbouring Ga)", "isotope": "69Ga", "quadrupole_coupling_size_MHz": 8.93, "highest_NQR_line_MHz": 4.47}, "Ga2": {"Vzz_1e21_V_per_m2": -8.57, "asymmetry": 0.56, "Vzz_axis": "towards a neighbouring Ga", "isotope": "69Ga", "quadrupole_coupling_size_MHz": 35.4, "highest_NQR_line_MHz": 18.6}}}, "ground_state": {"method": "r²SCAN", "program": "dft", "energy_above_hull_meV_per_atom": 49, "magnetic_order": "none"}, "notes_on_the_results": {"notes": ["By Löwdin's projections, Ga1's p orbital along the axis of Vzz holds 0.80 electrons, and the two across it 0.81 each on average; Ga2's p orbital along the axis of Vzz holds 0.78 electrons, and the two across it 0.59 each on average. These counts move charge from anions to cations, so they compare only between sites with like neighbours, and to about 0.03 electron. In our tests an imbalance of under 0.2 electron followed the gradient poorly.", "At Sc, a coarser mesh of k-points may change the gradient by up to a quarter, or by 0.04 × 10²¹ V/m² where it is small."]}, "run_times": {"this_property": ["r²SCAN single point with electric field gradients (14 atoms, 768 k-points): 33 s on 16 vCPUs (Intel Xeon).", "r²SCAN single point with electric field gradients (14 atoms, 360 k-points): 38 s on 4 vCPUs (Intel Xeon).", "r²SCAN single point (14 atoms, 360 k-points): 55 s on 4 vCPUs (Intel Xeon).", "Together these used 15 vCPU-minutes."]}}